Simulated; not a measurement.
{"formula": "AgCuCdSiTe4", "space_group": "I-4", "property": "point defect", "of": {"defect": "Cd on Ag's site"}, "method": {"name": "r²SCAN+rVV10 supercell at one k-point, searched from several starting structures in PBEsol, corrected for its size, and set against HSE06's band edges", "program": "VASP 6.6.1, with our DFT code for the band edges and the permittivity, and pydefect 0.10.1 for the correction", "known_error": "This sort of defect wasn't checked systematically, but donors' levels deeper than 0.1 eV were 0.4 eV from measured ones on average, and anion vacancies' 0.6 eV; formation energies were 0.5 eV off for Schottky and Frenkel pairs, nearly all in halides, and a like calculation of neutral oxygen vacancies was 0.8 eV off."}, "notes": ["Charges from +1 to −1 were calculated, in a supercell of 48 atoms whose images lie 11.5 Å apart. There, at one mean-value k-point, away from Γ, VASP relaxed eight defect structures with PBEsol, and then, with r²SCAN+rVV10, the best at each charge that the defect held. A relaxation stops, often at its first step in the second functional, once it is predicted to gain under 4 meV more in the first or 8 meV in the second, and that gain is counted. One that runs out of steps may have up to 50 meV left. The size correction (after Kumagai and Oba) uses a static permittivity of 11.9 to 12.7 by axis.", "Only the nearest neighbours are listed, so longer bonds may be left out.", "The remaining notes are on the crystal's structure and ground state.", "r²SCAN+rVV10 puts Cu's and Ag's filled d levels too high, so such a compound's gap is typically 0.6 to 1.1 eV too narrow, and can close.", "With spin–orbit coupling a gap in r²SCAN+rVV10 is usually too narrow, so it needn't be nearer the real one than the gap without."], "caution": "Some of these results are doubtful; see the notes after them.", "structure": {"cell": {"a": 6.231, "c": 12.021}, "sites": [["Ag", "2a", 0, 0, 0], ["Cu", "2b", 0, 0, 0.5], ["Cd", "2c", 0, 0.5, 0.25], ["Si", "2d", 0, 0.5, 0.75], ["Te", "8g", 0.2151, 0.2581, 0.6214]], "relaxed_in": "r²SCAN+rVV10", "starting_structure": "a calculated one from the Open Quantum Materials Database"}, "values": {"host_band_gap_eV": 1.16, "stable_charges": [1, 0], "transition_levels": [{"charges": "+1/0", "above_valence_band_eV": 1.15, "below_conduction_band_eV": 0.01, "kind": "shallow donor"}], "formation_energy_with_fermi_level_at_valence_band_top_eV": {"+1": -0.03, "0": 1.12}, "formation_energy_with_fermi_level_in_mid_gap_eV": 0.55, "growth_for_these_energies": {"favours_the_defect": "most", "chemical_potentials_from_elements_at_0_K_eV": {"Cd": -1.02, "Ag": -0.12}, "in_equilibrium_with": ["the phases into which the crystal would decompose, in its place", "solid CdTe from the Materials Project", "solid Si₂Te₃ from our own calculations", "solid Ag₈SiTe₆ from Alexandria", "solid Cu₃SiTe₄ from Alexandria"]}}, "ground_state": {"method": "r²SCAN+rVV10", "program": "our DFT code", "energy_above_hull_meV_per_atom": 12, "magnetic_order": "none"}, "notes_on_the_results": {"notes": ["Aligned by the mean electrostatic potential, HSE06's valence-band top lies 0.37 eV below r²SCAN+rVV10's, and its conduction-band bottom 0.15 eV above r²SCAN+rVV10's, whose gap is 0.64 eV with the supercell's settings. These values leave out spin–orbit coupling, which narrows the ground state's gap by 0.18 eV. Unless it is said below, a deep level stays put while those edges move, so its depth changes by that edge's shift.", "The level (+1/0) is shallow: no deeper state of its electron was found by a search that began in PBEsol, and a hydrogen-like model with a calculated band mass of 0.12 free-electron masses binds it by roughly 0.01 eV.", "At a charge of +1, it has 4 Te at 2.82 Å, where Ag had 4 Te at 2.75 Å.", "These energies put the crystal 12 meV per atom above its competing phases of other formulas, which is within the functional's error, so it is taken as level with them, which narrows the chemical potentials' range or fixes them.", "At a charge of −1 the extra electrons spread widely from each of the search's usual starting structures that settled in PBEsol, whose conduction band lies too low. So four distorted starting structures were relaxed again at a k-point where that band lies 0.24 eV higher. None gave a settled structure with those electrons localised in the gap. A DX centre isn't ruled out.", "With the Fermi level at the valence-band top, the formation energy is 3.27 eV at a charge of −1. By these runs that charge is never stable, and in a larger cell the defect may not keep it.", "With the Fermi level less than 0.03 eV above the valence-band top its energy is below zero, so it would form until it had pushed the Fermi level back."]}, "run_times": {"this_property": ["Our DFT code, r²SCAN single point, 2 runs (8 atoms): 13 s (36 k-points) and 16 s (200 k-points) on 4 vCPUs.", "Our DFT code, r²SCAN single point with band energies, 3 runs (8 atoms): from 21 s (5×5×5 k-mesh, bands at 3 k-points) to 62 s (5×5×5 k-mesh, bands at 87 k-points) on 4 vCPUs (Intel Xeon), summing to 1.8 min.", "Our DFT code, HSE06 single point with band energies (8 atoms, 75 k-points, bands at 1 k-point): 65 s on 16 vCPUs (AMD EPYC).", "Our DFT code, HSE06 single point (8 atoms, 75 k-points): 52 s on 16 vCPUs (AMD EPYC).", "Our DFT code, r²SCAN DFPT Γ-point phonons, permittivity and Born charges with their ground state (8 atoms, 200 k-points, further k-points of its own for the field's response): 1.9 min on 16 vCPUs (AMD EPYC).", "pydefect, finite-size charge corrections, 9 runs: 2 to 3 s each on 4 vCPUs (AMD EPYC), summing to 22 s.", "Its runs, timed or not, include those on the perfect crystal, and any on an element, but not those behind its hull of competing phases."]}}